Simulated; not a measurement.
{"material": "amorphous SiO₂/largely crystalline HfO₂ with an oxide layer of 50% Dy and 50% Po", "family": "dipole layers between amorphous silica and largely crystalline hafnia", "design": {"dopant": "Dy", "codopant": "Po", "share": 50}, "added_cations_1e14_per_cm2": {"Dy": 3.63, "Po": 3.63}, "method": "Learned potentials made this structure. NEP89 quenched the two films, and PET-MAD relaxed them, and then, with every mass set to 25 u, melted the middle of the stack at 5000 K, held it at 3200 K for 4.5 ps, cooled it to 1400 K in 9 ps and then to 100 K, and relaxed it. r²SCAN in our DFT code at 500 eV (PAW, Γ point, dipole correction) then relaxed it for up to 12 steps, towards 0.12 eV/Å. Atoms tagged 0 stayed where the potentials put them, and those tagged 2 moved as one body. The undoped stacks' and crystalline oxides' values were calculated beforehand in our DFT code, with the same PAW files. A threshold shift is the vacuum step of a blank, which is the same stack with a layer of HfO₂, less this stack's. The learned potential is poor for open 4f shells, so it melted Y in place of Dy, and only the DFT relaxation tells the two apart. There Dy is trivalent, with its 4f electrons held in the core, so their levels are left out of the gap.", "check_against_measurements": "This method missed its check: for six elements, differences between mean shifts were 0.32 V off, where 0.25 was allowed and predicting no change gives 0.44. That supports a large change's direction, and not its size. The other quantities are unchecked. Measured with Dy alone, in other stacks: about −0.25 V from a 1 nm cap, of which an unknown share reached the interface (Van Elshocht et al., Journal of Vacuum Science and Technology B 27, 209, 2009). No measured shift was compared for Po.", "limits": "There is no silicon channel, gate metal or fixed charge, and the layer was put at the interface by hand. The potentials have no explicit long-range electrostatics. PET-MAD's energies favour large dipoles more than r²SCAN's do, so it probably exaggerates differences between layers. The slab's free faces can set its gap. The melt's height is fixed by an assumed volume for each oxide, which the added thickness mostly repeats.", "note": "This is one small glass. Its step scatters from glass to glass by 0.6 to 1.2 V, depending on the layer, so only the mean of many is a prediction. A state's shares are as our DFT code divides it among the atoms, and another division would give other shares.", "caution": "Some of these results are doubtful; see the notes after them.", "zero_of_the_shifts": "The blank only adds HfO₂ to HfO₂, which should shift nothing, yet its vacuum step lies 0.26 ± 0.05 V from that of the stack with no layer, for an unknown cause. So the zero of these shifts is unsure by about that much, and those from the blank were mostly more negative than the measured ones.", "threshold_shift_of_all_cells_V": {"mean": -0.681, "standard_error": 0.073, "cells": 126, "mean_from_the_stack_with_no_layer": -0.402}, "r2SCAN": {"vacuum_step_hafnia_less_silica_eV": -1.397, "slab_gap_eV": 3.11, "highest_filled_state_shares": {"O": 0.95, "Si": 0.02, "Hf": 0.02, "Dy": 0.0, "Po": 0.0}, "lowest_empty_state_shares": {"O": 0.47, "Si": 0.0, "Hf": 0.08, "Dy": 0.0, "Po": 0.44}, "threshold_shift_V": 0.015, "largest_force_left_eV_per_angstrom": 0.388, "dopants": {"Dy": {"effective_coordination_number": 5.99, "oxygen_bond_angstrom": 2.284, "share_of_its_oxygens_on_Si": 0.27, "share_of_its_oxygens_on_Hf": 0.77}, "Po": {"effective_coordination_number": 4.33, "oxygen_bond_angstrom": 2.153, "share_of_its_oxygens_on_Si": 0.24, "share_of_its_oxygens_on_Hf": 0.71}}, "Si_O_Si_bridges": 44, "oxygens_on_one_Si": 10, "O_O_bonds": 0}, "structure_from_the_learned_potentials": {"cell_angstrom": [10.5, 10.5, 29.0], "elements": "O O O O O O O O Si O Si O O O Si O Si O O Si O Si O O Si Si Si O O O Si O O O Si O Si O O O Si O O O O O O O O Si Si Si Si O Si O O O O Si O O Si O Si O Si O O O Si Si Hf O O Hf Hf O O O O Hf O O O O O Hf O Hf O O O O Hf O O Hf O Hf O Hf O O O O O O Hf O O O O Hf Hf Hf O Hf O O Hf O O O Hf O Hf O O O Hf Hf O O Hf O Hf O O O Hf O Hf O Dy Po Po O O O Dy O Dy O O O O O Dy O Po O Po O O O", "tags": "0010101011011011001010000001111001010101011010001010001011110011101010112121222212122121111211212112121222112222121121221121221221221121111212111111111111111111111111", "positions_angstrom": [[5.346, 7.885, 5.378], [6.791, 5.822, 5.779], [6.976, 1.859, 9.965], [0.037, 2.566, 6.594], [10.439, 3.016, 12.05], [3.437, 4.273, 8.013], [8.609, 7.562, 11.141], [1.665, 0.792, 5.626], [4.41, 7.773, 11.452], [5.016, 6.104, 11.124], [1.586, 2.216, 6.388], [6.943, 4.894, 9.334], [9.571, 0.646, 9.634], [2.336, 8.826, 7.124], [7.93, 0.627, 9.411], [0.803, 9.113, 10.597], [7.77, 0.373, 6.227], [4.191, 5.452, 5.754], [9.56, 5.42, 13.045], [1.474, 7.513, 7.601], [5.557, 3.704, 11.214], [8.383, 5.905, 6.048], [7.542, 0.557, 7.822], [5.347, 9.317, 7.574], [9.937, 8.491, 5.838], [5.214, 8.133, 8.689], [2.143, 9.734, 5.763], [9.302, 9.813, 16.588], [6.134, 8.19, 11.862], [4.291, 8.504, 9.946], [0.116, 0.076, 10.793], [5.153, 6.782, 7.774], [8.458, 3.424, 7.913], [1.876, 3.418, 9.996], [2.932, 2.97, 8.828], [4.084, 8.381, 12.953], [5.375, 6.476, 6.176], [9.802, 0.124, 12.181], [8.534, 5.994, 7.673], [2.784, 7.192, 11.358], [9.028, 3.075, 6.415], [0.178, 4.151, 17.491], [9.455, 5.102, 10.055], [8.937, 9.77, 5.928], [0.34, 6.637, 11.468], [9.098, 7.178, 5.301], [3.725, 9.862, 5.322], [1.899, 6.135, 6.821], [7.523, 9.926, 10.405], [8.52, 4.809, 8.784], [7.28, 8.371, 10.728], [2.922, 4.879, 6.582], [5.168, 9.394, 5.946], [10.449, 7.977, 7.292], [9.736, 0.202, 13.782], [0.84, 8.941, 5.059], [6.684, 7.81, 9.341], [7.575, 5.349, 11.788], [0.596, 0.764, 14.519], [9.212, 6.043, 11.444], [6.382, 10.398, 5.513], [2.355, 1.893, 7.774], [1.381, 7.576, 10.652], [4.279, 2.279, 9.464], [5.488, 2.198, 10.532], [8.192, 1.866, 5.718], [1.384, 2.661, 11.403], [2.261, 3.598, 5.79], [1.593, 7.128, 9.127], [8.988, 4.465, 5.564], [8.872, 8.586, 15.617], [6.328, 5.11, 10.793], [4.002, 2.509, 23.516], [9.545, 6.4, 19.145], [2.713, 4.262, 23.886], [5.583, 9.436, 19.51], [1.337, 4.261, 22.416], [0.214, 9.511, 22.12], [7.994, 6.004, 21.925], [7.989, 9.506, 21.925], [5.214, 2.489, 18.905], [3.999, 9.509, 23.517], [5.11, 1.106, 11.68], [5.468, 6.01, 22.118], [5.153, 7.759, 23.937], [6.809, 4.264, 20.345], [2.74, 9.509, 21.933], [8.645, 3.547, 17.074], [2.668, 2.484, 18.392], [2.909, 6.367, 19.834], [7.618, 5.048, 17.815], [7.958, 7.758, 23.878], [6.643, 0.573, 20.28], [7.557, 1.953, 17.552], [1.336, 7.762, 22.418], [7.29, 8.604, 15.334], [2.708, 0.759, 23.888], [5.499, 3.96, 15.385], [9.001, 3.1, 19.19], [4.004, 6.009, 23.514], [4.828, 3.053, 13.732], [6.588, 4.26, 22.411], [5.242, 5.803, 14.296], [10.399, 7.762, 23.941], [5.155, 4.26, 23.938], [2.71, 7.762, 23.889], [4.272, 4.955, 19.742], [4.028, 4.474, 16.51], [9.247, 9.509, 23.509], [2.744, 6.013, 21.932], [0.217, 2.511, 22.12], [5.463, 9.511, 22.121], [9.917, 3.402, 15.129], [9.249, 2.51, 23.51], [4.196, 1.23, 17.586], [3.626, 3.18, 19.997], [5.15, 0.76, 23.94], [5.539, 8.007, 14.295], [7.957, 0.762, 23.874], [10.397, 0.76, 23.938], [2.252, 9.537, 19.798], [2.657, 0.803, 16.24], [7.96, 4.262, 23.887], [6.694, 7.707, 20.046], [6.58, 0.761, 22.408], [7.991, 2.518, 21.926], [0.969, 10.046, 16.307], [0.22, 6.012, 22.125], [10.402, 4.258, 23.94], [1.276, 0.733, 20.328], [1.334, 0.761, 22.416], [9.249, 6.008, 23.512], [1.73, 4.224, 20.275], [1.575, 8.308, 15.453], [6.583, 7.761, 22.408], [3.913, 0.178, 19.436], [7.708, 5.971, 19.654], [9.601, 9.089, 14.196], [1.406, 9.382, 18.059], [2.742, 2.507, 21.934], [0.158, 6.21, 17.536], [5.465, 2.511, 22.12], [7.16, 2.402, 19.576], [5.708, 10.176, 17.68], [7.042, 0.434, 15.98], [4.199, 1.058, 13.507], [1.279, 2.808, 15.938], [1.369, 1.095, 10.93], [2.562, 6.022, 13.832], [9.499, 7.179, 16.082], [0.539, 2.551, 19.338], [0.215, 1.611, 17.142], [3.224, 6.399, 16.035], [5.634, 10.353, 14.246], [3.961, 8.096, 19.599], [8.47, 1.099, 14.249], [1.461, 7.744, 20.379], [4.529, 8.052, 15.857], [3.803, 4.811, 12.614], [0.997, 5.624, 15.671], [8.804, 3.466, 13.396], [2.567, 2.973, 12.459], [0.732, 6.877, 14.09], [7.522, 3.822, 15.295], [5.293, 1.939, 16.044], [2.067, 6.403, 18.014]]}, "structure_after_r2SCAN": {"cell_angstrom": [10.5, 10.5, 29.0], "elements": "O O O O O O O O Si O Si O O O Si O Si O O Si O Si O O Si Si Si O O O Si O O O Si O Si O O O Si O O O O O O O O Si Si Si Si O Si O O O O Si O O Si O Si O Si O O O Si Si Hf O O Hf Hf O O O O Hf O O O O O Hf O Hf O O O O Hf O O Hf O Hf O Hf O O O O O O Hf O O O O Hf Hf Hf O Hf O O Hf O O O Hf O Hf O O O Hf Hf O O Hf O Hf O O O Hf O Hf O Dy Po Po O O O Dy O Dy O O O O O Dy O Po O Po O O O", "tags": "0010101011011011001010000001111001010101011010001010001011110011101010112121222212122121111211212112121222112222121121221121221221221121111212111111111111111111111111", "positions_angstrom": [[5.346, 7.885, 5.378], [6.791, 5.822, 5.779], [6.962, 1.866, 9.976], [0.037, 2.566, 6.594], [10.447, 3.025, 12.005], [3.437, 4.273, 8.013], [8.586, 7.57, 11.154], [1.665, 0.792, 5.626], [4.41, 7.808, 11.426], [5.052, 6.16, 11.125], [1.586, 2.216, 6.388], [6.948, 4.915, 9.318], [9.582, 0.652, 9.548], [2.336, 8.826, 7.124], [7.927, 0.649, 9.398], [0.87, 9.117, 10.524], [7.77, 0.373, 6.227], [4.191, 5.452, 5.754], [9.554, 5.457, 13.032], [1.474, 7.513, 7.601], [5.508, 3.763, 11.139], [8.383, 5.905, 6.048], [7.542, 0.557, 7.822], [5.347, 9.317, 7.574], [9.937, 8.491, 5.838], [5.214, 8.133, 8.689], [2.143, 9.734, 5.763], [9.277, 9.957, 16.369], [6.117, 8.26, 11.875], [4.273, 8.523, 9.926], [0.13, 0.061, 10.693], [5.153, 6.782, 7.774], [8.458, 3.424, 7.913], [1.884, 3.435, 9.998], [2.932, 2.97, 8.828], [4.0, 8.444, 12.88], [5.375, 6.476, 6.176], [9.709, 0.02, 12.002], [8.534, 5.994, 7.673], [2.805, 7.104, 11.311], [9.028, 3.075, 6.415], [0.185, 4.372, 17.546], [9.458, 5.108, 10.056], [8.937, 9.77, 5.928], [0.328, 6.68, 11.461], [9.098, 7.178, 5.301], [3.725, 9.862, 5.322], [1.899, 6.135, 6.821], [7.522, 9.94, 10.378], [8.52, 4.809, 8.784], [7.272, 8.4, 10.737], [2.922, 4.879, 6.582], [5.168, 9.394, 5.946], [10.449, 7.977, 7.292], [9.65, 0.07, 13.596], [0.84, 8.941, 5.059], [6.667, 7.809, 9.366], [7.574, 5.339, 11.774], [0.556, 0.45, 14.269], [9.193, 6.052, 11.439], [6.382, 10.398, 5.513], [2.355, 1.893, 7.774], [1.398, 7.567, 10.628], [4.256, 2.25, 9.479], [5.472, 2.225, 10.548], [8.192, 1.866, 5.718], [1.397, 2.652, 11.387], [2.261, 3.598, 5.79], [1.591, 7.088, 9.115], [8.988, 4.465, 5.564], [8.779, 8.647, 15.545], [6.329, 5.135, 10.773], [3.968, 2.627, 23.334], [9.483, 6.51, 19.025], [2.68, 4.38, 23.704], [5.56, 9.582, 19.346], [1.303, 4.379, 22.234], [0.181, 9.629, 21.937], [7.961, 6.122, 21.743], [7.955, 9.624, 21.743], [5.118, 2.646, 18.643], [3.965, 9.627, 23.334], [5.111, 1.255, 11.803], [5.434, 6.128, 21.936], [5.119, 7.877, 23.755], [6.762, 4.386, 20.159], [2.707, 9.627, 21.751], [8.662, 3.666, 16.912], [2.554, 2.671, 18.156], [2.972, 6.527, 19.697], [7.53, 5.132, 17.639], [7.925, 7.876, 23.695], [6.566, 0.731, 20.096], [7.473, 2.112, 17.343], [1.302, 7.88, 22.236], [7.179, 8.687, 15.457], [2.674, 0.877, 23.706], [5.482, 4.236, 15.317], [8.916, 3.179, 19.013], [3.971, 6.127, 23.332], [4.864, 3.408, 13.64], [6.554, 4.379, 22.229], [5.155, 6.013, 14.416], [10.366, 7.88, 23.759], [5.121, 4.378, 23.756], [2.677, 7.88, 23.707], [4.25, 5.028, 19.614], [3.745, 4.446, 16.258], [9.214, 9.627, 23.327], [2.711, 6.131, 21.75], [0.183, 2.63, 21.938], [5.43, 9.629, 21.939], [9.996, 3.463, 15.117], [9.216, 2.628, 23.327], [4.204, 1.306, 17.381], [3.531, 3.294, 19.82], [5.117, 0.878, 23.758], [5.47, 8.324, 14.26], [7.924, 0.88, 23.692], [10.364, 0.878, 23.756], [2.191, 9.646, 19.598], [2.656, 0.965, 16.093], [7.927, 4.381, 23.704], [6.652, 7.845, 19.835], [6.547, 0.879, 22.226], [7.957, 2.636, 21.744], [0.929, 10.311, 16.169], [0.186, 6.13, 21.943], [10.368, 4.377, 23.758], [1.256, 0.844, 20.151], [1.3, 0.879, 22.234], [9.215, 6.126, 23.33], [1.691, 4.311, 20.112], [1.43, 8.364, 15.419], [6.55, 7.879, 22.226], [3.843, 0.311, 19.193], [7.638, 6.095, 19.469], [9.284, 8.985, 14.0], [1.274, 9.429, 17.907], [2.709, 2.625, 21.752], [0.208, 6.493, 17.497], [5.431, 2.629, 21.938], [7.058, 2.548, 19.358], [5.709, 10.339, 17.515], [7.092, 0.548, 15.807], [4.282, 1.363, 13.677], [1.468, 3.264, 16.21], [1.359, 1.093, 10.912], [2.434, 6.086, 13.774], [9.415, 7.272, 16.072], [0.434, 2.657, 19.28], [0.257, 1.793, 17.065], [3.183, 6.586, 15.852], [5.669, 10.428, 14.15], [3.951, 8.256, 19.456], [8.495, 1.125, 14.065], [1.442, 7.831, 20.18], [4.362, 8.344, 15.766], [3.669, 4.937, 12.487], [0.924, 5.724, 15.656], [8.893, 3.456, 13.388], [2.554, 3.016, 12.461], [0.63, 6.95, 14.058], [7.496, 3.847, 15.154], [5.212, 1.988, 15.686], [2.161, 6.495, 17.88]]}, "notes_on_the_results": {"known_limit": "Where our DFT code holds a lanthanide's 4f shell in the core, it uses pslibrary's PAW files with an added f projector. That projector was set by agreement with VASP, so a repeat in VASP isn't wholly independent. "}, "run_times": ["melt and quench of 2 cells with the learned potential PET-MAD, 64 runs (166 atoms): 2,064 to 7,037 s each on 4 vCPUs (AMD EPYC, Intel Xeon).", "r²SCAN relaxation in our DFT code, 128 runs (166 atoms): 518 to 2,985 s each on 16 vCPUs (AMD EPYC, Intel Xeon).", "HSE06 single point in our DFT code, 4 runs (166 atoms): 875 to 1,582 s each on 16 vCPUs (AMD EPYC, Intel Xeon)."]}